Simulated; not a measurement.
{"formula": "Sc3Zr3IrTe2", "space_group": "P-62m", "property": "orbital make-up of the electronic states", "method": {"name": "r²SCAN, with Löwdin's projections of the states", "program": "our DFT code", "known_error": "In our tests on 61 crystals, our DFT code and VASP agreed within 0.05 eV on a centre and 1 point on a share nine times in ten, but another choice of orbitals often changes a share by 10 to 60% of itself, and typically moves a centre by 0.1 eV, or by 0.3 for an early metal's d and 0.7 for a metal's p."}, "notes": ["Our DFT code projects the states on free atoms' orbitals, made orthogonal by Löwdin's method, and our own script averages over energy, so counts and shares are approximate.", "A shell's centre is the mean energy of the middle 80% of its filled states, over all its element's atoms, and its marks are the means around their 10% and 90% points. Its count includes its share of the bonds, so a formally empty shell has one too.", "Energies are from the Fermi level, and states are counted down to −12 eV, or −17 for Sc 3d, Zr 4d, Te 5s and Te 5p. A shell may have gaps between its marks, so its centre is a mean and needn't be a level. Weight in a distant band can pull a mark far out, and the centre too.", "Densities of states are of both spins, and are converged to about 5%, except beside narrow peaks and in dips. Those at the Fermi level are averaged over about 0.1 eV, so beside a steep edge they take in its tail.", "The rest of the states lies in shells that aren't named, such as most elements' outer s, or in no orbital, as between the atoms. Most metals' empty p shells aren't projected on, so their neighbours' counts and shares take in part of that weight.", "The d shell of Sc is wide enough to take in part of the neighbours' states, so its weight in the filled states and at the Fermi level can be too high.", "These states are calculated without spin–orbit coupling, which would split Ir 5d and Te 5p."], "structure": {"cell": {"a": 7.872, "c": 3.707}, "sites": [["Sc", "3f", 0.3984, 0, 0], ["Zr", "3g", 0.7537, 0, 0.5], ["Ir", "1a", 0, 0, 0], ["Te", "2d", "1/3", "2/3", 0.5]], "relaxed_in": "r²SCAN", "starting_structure": "a calculated one from the Open Quantum Materials Database"}, "values": {"filled_shells": {"Sc 3d": {"electrons_per_atom": 1.9, "centre_eV": -1.54, "lower_mark_eV": -5.3, "upper_mark_eV": -0.2}, "Zr 4d": {"electrons_per_atom": 3.2, "centre_eV": -1.9, "lower_mark_eV": -4.7, "upper_mark_eV": -0.3}, "Ir 5d": {"electrons_per_atom": 7.9, "centre_eV": -3.43, "lower_mark_eV": -4.0, "upper_mark_eV": -2.3}, "Te 5s": {"electrons_per_atom": 1.7, "centre_eV": -12.77, "lower_mark_eV": -13.2, "upper_mark_eV": -11.0}, "Te 5p": {"electrons_per_atom": 4.4, "centre_eV": -4.64, "lower_mark_eV": -5.9, "upper_mark_eV": -2.5}}, "states_at_the_fermi_level_per_eV_per_atom": 0.68, "mean_states_per_eV_per_atom_in_ranges_from_the_fermi_level": {"−1.5 to 0 eV": 0.89, "−0.3 to 0 eV": 0.96, "0 to 0.3 eV": 0.65, "0 to 1.5 eV": 0.75}, "shares_at_the_fermi_level_percent": {"Zr 4d": 45, "Sc 3d": 38, "Ir 5d": 4, "Te 5p": 2, "the rest": 11}, "states_at_the_fermi_level_per_eV_per_atom_of_its_element": {"Sc 3d": 0.79, "Zr 4d": 0.91, "Ir 5d": 0.25, "Te 5s": 0.004, "Te 5p": 0.064}}, "ground_state": {"method": "r²SCAN", "program": "our DFT code", "energy_above_hull_meV_per_atom": 21, "magnetic_order": "none"}, "notes_on_the_results": {"notes": ["Within 1.5 eV of the Fermi level the density of states, per eV and atom and averaged over about 0.1 eV, is highest (1.35) at −0.30 eV. It stays above half of that from −1.23 to +0.03 eV. Within 1.5 eV of the Fermi level it is lowest (0.46) at the lower end of that range."]}, "run_times": {"this_property": ["Our DFT code, r²SCAN single point with density of states (9 atoms, 250 k-points, 1,800-point k-mesh for the density of states): 25 s on 16 vCPUs (AMD EPYC)."]}}